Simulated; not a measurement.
{"formula": "TiPO4", "space_group": "C2/c", "property": "relaxed structure and formation energy", "method": {"name": "r²SCAN+U (U = 1.4 eV on Ti)", "program": "dft", "known_error": "On oxides and halides with a U in our tests, it missed measured formation enthalpies by 0.03 eV per atom and volumes by 1% on average. Its competing phases and elements may have used any of our builds. Put on one zero, their energies agreed within 0.13 meV per atom in nine of ten, but about one magnetic run in fifty ended in another state."}, "notes": ["A learned potential took the relaxation's first steps, and DFT finished it. No distortion of lower symmetry was looked for, except any that an order of spins or orbitals brings, so the crystal may be unstable against one.", "The hull is built from a list of measured and predicted phases of these elements, in the same method. Most of those were relaxed by a learned potential and then loosely by DFT, which in a few left the potential's cell as it was.", "The energies of the metals with a U, and of O₂, F₂ and Cl₂, each have a shift that is fitted to measured formation enthalpies.", "A label such as Ti1 counts that element's sites, in the structure's order.", "The crystal's structure is within 0.1 Å of space group R-3c.", "The formation energy is relative to Ti's fitted energy, black P (measured enthalpies usually start from red P or else from white P, which lies higher) and O₂'s fitted energy.", "The relaxed crystal is itself among the listed phases, one from the Materials Project.", "In our tests on six oxides and oxyhalides of Ti or V with one d electron, the gap in r²SCAN with a U was 0.1 to 0.7 eV too narrow in three, but about 0.8 too wide in the three whose measured gaps are only 0.1 to 0.2 eV.", "r²SCAN+U can choose the wrong magnetic order, or give one to a crystal that really has none.", "A U can give moments to a compound with one d electron that really has none, as it does the metal SrVO₃, and VO₂, whose ions really pair.", "With a U, an order of the d orbitals can distort a crystal far more than it really does."], "caution": "Some of these results are doubtful; see the notes after them.", "structure": {"cell": {"a": 14.497, "b": 8.703, "c": 8.419, "beta": 123.19}, "sites": [["Ti", "4c", 0.25, 0.25, 0], ["Ti", "8f", 0.1074, 0.2493, 0.1413], ["P", "4e", 0, 0.5427, 0.25], ["P", "8f", 0.1462, 0.1041, 0.5445], ["O", "8f", 0.0341, 0.146, 0.5053], ["O", "8f", 0.0565, 0.4454, 0.1784], ["O", "8f", 0.0914, 0.3506, 0.9047], ["O", "8f", 0.161, 0.1605, 0.3897], ["O", "8f", 0.167, 0.0715, 0.0595], ["O", "8f", 0.2315, 0.175, 0.7424]], "relaxed_in": "r²SCAN+U (U = 1.4 eV on Ti)", "before_relaxation": {"source": "a calculated one from the Materials Project", "space_group": "R-3c", "cell": {"a": 8.726, "c": 20.565}, "sites": [["Ti", "6b", 0, 0, 0], ["Ti", "12c", 0, 0, 0.1426], ["P", "18e", 0.2936, 0, 0.25], ["O", "36f", 0.0092, 0.1996, 0.3113], ["O", "36f", 0.0152, 0.1836, 0.926]]}}, "values": {"formation_energy_eV_per_atom": -2.833, "energy_above_hull_meV_per_atom": 49, "band_gap_eV": 0.45, "gap_is_direct": true, "least_direct_gap_eV": 0.45, "density_g_per_cm3": 3.2, "volume_Å3_per_atom": 12.35, "magnetic_order": "ferromagnetic", "kind_of_order_is_decided_in_this_method": false, "net_moment_μB_per_formula_unit": 1.0, "dimensions_of_bonding": 3, "is_polar": false, "nearest_neighbours_Å": {"P–O": 1.51, "Ti–O": 1.94}, "neighbours": {"Ti1": "6 O (2 at 2.14, 2 at 2.16 and 2 at 2.18 Å) [TiO₆ octahedron, angles 76 to 104°]", "Ti2": "6 O at 1.94 to 2.08 Å [TiO₆ octahedron, angles 80 to 99°]", "P1 and P2": "4 O at 1.51 to 1.56 Å", "O1, O2 and O4": "1 P at 1.51 Å and 1 Ti at 1.94 to 1.95 Å (P–O–Ti 152 to 153°)", "O3, O5 and O6": "1 P at 1.55 to 1.56 Å and 2 Ti at 2.07 to 2.18 Å"}, "shortest_distances_of_other_pairs_Å": {"Ti–Ti": 2.89}, "lowest_mixture_of_other_formulas": [{"formula": "Ti4O3(PO4)3", "space_group": "Cc", "share_of_atoms": 0.611, "formation_energy_eV_per_atom": -2.935, "structure_is_from": "the Materials Project"}, {"formula": "Ti2O(PO4)2", "space_group": "C2/m", "share_of_atoms": 0.361, "formation_energy_eV_per_atom": -2.893, "structure_is_by_analogy": true}, {"formula": "P", "share_of_atoms": 0.028}], "energy_above_that_mixture_meV_per_atom": 5}, "measured": ["Measured on TiPO4 (Cmcm): volume 11.09 Å³/atom (diffraction)."], "notes_on_the_results": {"notes": ["Another state ties with parallel spins, which are shown by convention.", "The crystal's relaxation began in space group R-3c with 36 atoms in the primitive cell, and didn't keep that symmetry.", "Through its 6 O, Ti1 shares faces with 2 Ti, and corners with 6 P. Through its 6 O, Ti2 shares a face with 1 Ti, and corners with 6 P. Through its 4 O, each P shares corners with 6 Ti.", "The crystal lies 49 meV per atom above another structure of this formula, a measured one (COD 8103856) in space group Cmcm. That structure has a formation energy of −2.883 eV per atom and 11.4 Å³ per atom, and is listed with 12 atoms in its primitive cell. On its own mesh of k-points, that structure's gap is 2.1 eV in r²SCAN+U (a full calculation may find another magnetic order, and a gap that differs by about 1 eV).", "The magnetic order is undecided, since the lowest states are too close to rank with confidence.", "Occupations of the d shells' natural orbitals, out of 1 for each spin, with U = 1.4 eV on Ti: Ti1, majority 0.99, 0.48, 0.16, 0.15, 0.06 and minority 0.15, 0.14, 0.05 × 2, 0.04; Ti2, majority 0.78, 0.22 × 2, 0.12 × 2 and minority 0.21 × 2, 0.11 × 2, 0.07.", "The electrons with a U may settle in several states, and this is the lowest that a search found in this cell. The orbitals with a U have less symmetry than the starting structure, and the atoms were free to follow.", "The band gap is direct, at Γ. Both edges of the gap belong to the majority spin."]}, "run_times": {"relaxation_and_ground_state": ["The learned potential PET-MAD, first guess at the structure, which DFT may not use (36 atoms): 11 s on 4 vCPUs (Intel Xeon).", "r²SCAN+U single point (36 atoms, 3×3×3 k-mesh, spin-polarised): 92 s on 4 vCPUs (Intel Xeon).", "r²SCAN+U single point (72 atoms, 18 k-points, spin-polarised, light settings): 31 min on 16 vCPUs (Intel Xeon).", "r²SCAN+U search for the lowest filling of the orbitals, 3 runs (36 atoms, spin-polarised, light settings): from 5.5 min (8 k-points) to 19 min (9 k-points) on 4 vCPUs (Intel Xeon), summing to 37 min.", "r²SCAN+U single point, 29 runs: from 10 s (36 atoms, 3×3×3 k-mesh, light settings) to 2.9 min (36 atoms, 3×3×3 k-mesh, spin-polarised, light settings) on 16 vCPUs, summing to 25 min.", "r²SCAN+U single point, 2 runs (36 atoms, 3×3×3 k-mesh, spin-polarised): 56 to 57 s each on 4 vCPUs (Intel Xeon).", "r²SCAN+U relaxation, 15 runs (spin-polarised): from 1.8 min to 8.8 min (both of those: 36 atoms, 108 k-points, 2 steps) on 16 vCPUs (Intel Xeon), summing to 73 min.", "r²SCAN+U single point with band energies, 2 runs (36 atoms, 108 k-points, spin-polarised): 75 s (bands at 64 k-points) and 91 s (bands at 161 k-points) on 16 vCPUs (Intel Xeon).", "Together these used 38 vCPU-hours."]}}